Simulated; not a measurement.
{"formula": "Sb2Se3", "space_group": "C2/m", "property": "relaxed structure and formation energy", "method": {"name": "r²SCAN+rVV10", "program": "dft", "known_error": "On layered crystals in our tests, it missed measured formation enthalpies by 0.08 eV per atom and volumes by 1.9% on average. Its competing phases and elements may have used one too. Put on one zero, their energies agreed within 0.13 meV per atom in nine of ten, but about one magnetic run in fifty ended in another state."}, "notes": ["A learned potential took the relaxation's first steps, and DFT finished it. No distortion of lower symmetry was looked for, except any that an order of spins or orbitals brings, so the crystal may be unstable against one.", "The values with spin–orbit coupling rest on a further run, with no atom moved. All the others leave it out.", "The hull is built from a list of measured and predicted phases of these elements, in the same method. Most of those were relaxed by a learned potential and then loosely by DFT, which in a few left the potential's cell as it was.", "A label such as Sb1 counts that element's sites, in the structure's order.", "The formation energy is relative to rhombohedral Sb and trigonal Se.", "Without spin–orbit coupling, a narrow gap in r²SCAN+rVV10 of a compound of Sb, Te, Hg or Tl can be too wide as well as too narrow."], "caution": "Some of these results are doubtful; see the notes after them.", "values": {"formation_energy_eV_per_atom": -0.273, "energy_above_hull_meV_per_atom": 16, "cohesive_energy_eV_per_atom": 3.01, "band_gap_eV": 0.6, "gap_is_direct": false, "least_direct_gap_eV": 0.71, "density_g_per_cm3": 5.75, "volume_Å3_per_atom": 27.76, "magnetic_order": "none", "formation_energy_with_spin_orbit_eV_per_atom": -0.264, "band_gap_with_spin_orbit_eV": 0.53, "least_direct_gap_with_spin_orbit_eV": 0.65, "dimensions_of_bonding": 2, "is_polar": false, "nearest_neighbours_Å": {"Sb–Se": 2.63}, "neighbours": {"Sb1": "5 Se (1 at 2.63, 2 at 2.74 and 2 at 3.11 Å)", "Sb2": "6 Se at 2.76 to 3.00 Å [SbSe₆ octahedron, angles 84 to 94°]", "Se1": "3 Sb (2 at 2.76 and 1 at 2.82 Å)", "Se2": "5 Sb (1 at 2.63, 2 at 3.00 and 2 at 3.11 Å)", "Se3": "3 Sb (2 at 2.74 and 1 at 2.92 Å)"}, "shortest_distances_of_other_pairs_Å": {"Sb–Sb": 3.46}, "lowest_mixture_of_other_formulas": [{"formula": "SbSe2", "space_group": "C2/m", "share_of_atoms": 0.514, "formation_energy_eV_per_atom": -0.242, "structure_is_by_analogy": true}, {"formula": "Sb8Se9", "space_group": "R-3m", "share_of_atoms": 0.486, "formation_energy_eV_per_atom": -0.235, "structure_is_by_analogy": true}], "energy_above_that_mixture_meV_per_atom": -34}, "measured": ["Measured on Sb2Se3 (phase not stated): band gap 1.2 eV (direct, approximate).", "Measured on Sb2Se3 (Pnma): band gap 1.2 eV (300 K).", "Measured on Sb2Se3 (orthorhombic, Pnma): band gap 1.2 eV.", "Measured on Sb2Se3 (Pnma): cohesive energy 2.82 eV per atom (heats of formation).", "Measured on Sb2Se3 (orthorhombic, Pnma): density 5.84 g/cm³.", "Measured on Sb2Se3 (Pnma): density 5.81 g/cm³ (300 K).", "Measured on Sb2Se3 (orthorhombic, Pnma): formation enthalpy -127.6 kJ/mol, or -0.2645 eV/atom (298 K).", "Measured on Sb2Se3 (Pnma): formation enthalpy -30.5 kcal/mol (298 K, high-temperature calorimetry).", "Measured on Sb2Se3 (phase not stated): formation enthalpy -133 kJ/mol (298.15 K, derived from enthalpy of mixing at 935 K, liquid mixing calorimetry).", "Measured on Sb2Se3 (phase not stated): smallest direct gap 1.17 eV (polycrystal, stoichiometric).", "Measured on Sb2Se3 (Pnma): volume 26.92 Å³/atom (diffraction).", "Measured on Sb2Se3 (Pnma): volume 27.09 Å³/atom (diffraction)."], "structure": {"cell": {"a": 14.096, "b": 4, "c": 9.913, "beta": 96.68}, "sites": [["Sb", "4i", 0.1142, 0, 0.4524], ["Sb", "4i", 0.3044, 0, 0.8632], ["Se", "4i", 0.1245, 0, 0.9616], ["Se", "4i", 0.2761, 0, 0.3452], ["Se", "4i", 0.4689, 0, 0.7088]], "relaxed_in": "r²SCAN+rVV10", "before_relaxation": {"source": "a guess, made by putting other elements into another crystal's structure, and relaxing or resizing it with learned potentials", "space_group": "C2/m", "cell": {"a": 14.394, "b": 3.984, "c": 10.041, "beta": 95.78}, "sites": [["Sb", "4i", 0.1128, 0, 0.4517], ["Sb", "4i", 0.3017, 0, 0.8602], ["Se", "4i", 0.1278, 0, 0.9635], ["Se", "4i", 0.2707, 0, 0.3446], ["Se", "4i", 0.4702, 0, 0.7021]]}}, "notes_on_the_results": {"notes": ["With a gap as narrow as this crystal's, r²SCAN+rVV10 can put the wrong valley lowest, as it does in Ge.", "Through its 5 Se, Sb1 shares edges with 7 Sb, and corners with 2 Sb (Sb–Se–Sb 172°). Through its 6 Se, Sb2 shares edges with 7 Sb, and corners with 2 Sb (Sb–Se–Sb 172°).", "The strongest bonds, judged by their lengths, form layers, and the shortest contact between those is Sb–Sb at 3.46 Å.", "The crystal lies 16 meV per atom above another structure of this formula, a measured one (COD 1537807) in space group Pnma, whose strongest bonds, judged by their lengths, form chains. That structure has a formation energy of −0.289 eV per atom and 27.5 Å³ per atom, and is listed with 20 atoms in its primitive cell. On its own mesh of k-points, that structure's gap is 1.1 eV in r²SCAN+rVV10.", "The relaxed crystal is itself among the listed phases, one built by analogy with a form of As₂Se₃.", "No moments survive from a start with parallel spins.", "The band gap is indirect, from a point near k = (0.19, 0, 0.19) to a point near k = (0.38, 0, −0.46). At their nearest, the two edges' k-points lie 0.25 Å⁻¹ apart. The least direct gap lies at a point near k = (0.36, 0, −0.44). Here k is in the reciprocal axes of the conventional cell."]}, "run_times": {"relaxation_and_ground_state": ["The learned potential PET-MAD, first guess at the structure, which DFT may not use (10 atoms): 14 s on 4 vCPUs (AMD EPYC).", "r²SCAN+rVV10 single point, 2 runs (10 atoms): 8 s (60 k-points) and 12 s (36 k-points, spin-polarised) on 4 vCPUs (AMD EPYC).", "r²SCAN+rVV10 relaxation, 2 runs (10 atoms): 12 s (144 k-points, 6 steps) and 18 s (80 k-points, 10 steps) on 16 vCPUs (AMD EPYC).", "r²SCAN+rVV10 single point with band energies, 3 runs (10 atoms, 96 k-points): from 6 s (bands at 39 k-points) to 10 s (bands at 141 k-points) on 16 vCPUs (AMD EPYC), summing to 23 s.", "r²SCAN+rVV10 single point with band energies (10 atoms, 96 k-points, bands at 10 k-points): 11 s on 4 vCPUs (AMD EPYC).", "r²SCAN+rVV10+SOC single point with band energies (10 atoms, 60 k-points, bands at 12 k-points): 12 s on 16 vCPUs (AMD EPYC).", "Together these used 20 vCPU-minutes."]}}